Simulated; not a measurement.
{"formula": "Y2HfS5", "space_group": "Pnma", "property": "electric field gradients and quadrupole couplings", "method": {"name": "r²SCAN", "program": "dft", "known_error": "In our tests on 74 crystals, 83 quadrupole couplings of various elements lay typically 10% from the measured ones, and within 25% four times in five, though small ones can be far off."}, "notes": ["The gradients are for atoms at rest. Vzz is the tensor's principal value of largest size. A coupling is the size of eQVzz/h, for the isotope's tabulated quadrupole moment Q (Stone, IAEA, INDC(NDS)-0833, 2021). A site's number counts its element's sites in the structure's order.", "Spin–orbit coupling is left out, which can move the gradients at and beside Hf. In our tests it moved some heavy elements' by next to nothing, and Bi's in Bi₂Se₃ by over half.", "The remaining notes are on the crystal's structure and ground state.", "The gap in r²SCAN is typically 20 to 30% too narrow, by our tests."], "caution": "Some of these results are doubtful; see the notes after them.", "structure": {"cell": {"a": 11.546, "b": 7.736, "c": 7.257}, "sites": [["Y", "8d", 0.1788, 0.0026, 0.0217], ["Hf", "4c", 0.4946, 0.25, 0.0749], ["S", "4c", 0.2069, 0.25, 0.3109], ["S", "4c", 0.3192, 0.25, 0.8326], ["S", "4c", 0.4965, 0.25, 0.4466], ["S", "8d", 0.0933, 0.0357, 0.6602]], "relaxed_in": "r²SCAN", "starting_structure": "a measured one from the Crystallography Open Database"}, "values": {"sites": {"Y": {"Vzz_1e21_V_per_m2": 3.63, "asymmetry": 0.75}, "Hf": {"Vzz_1e21_V_per_m2": -10.8, "asymmetry": 0.76, "isotope": "177Hf", "quadrupole_coupling_size_MHz": 876, "highest_NQR_line_MHz": 176}, "S1": {"Vzz_1e21_V_per_m2": 1.91, "asymmetry": 0.29, "Vzz_axis": "along b", "isotope": "33S", "quadrupole_coupling_size_MHz": 3.21, "highest_NQR_line_MHz": 1.63}, "S2": {"Vzz_1e21_V_per_m2": 1.25, "asymmetry": 0.88, "Vzz_axis": "at 53° to its shortest bond (to Hf)", "isotope": "33S", "quadrupole_coupling_size_MHz": 2.11, "highest_NQR_line_MHz": 1.18}, "S3": {"Vzz_1e21_V_per_m2": -0.75, "asymmetry": 0.99, "isotope": "33S", "quadrupole_coupling_size_MHz": 1.26, "highest_NQR_line_MHz": 0.725}, "S4": {"Vzz_1e21_V_per_m2": 2.41, "asymmetry": 0.6, "Vzz_axis": "at 87° to its shortest bond (to Hf)", "isotope": "33S", "quadrupole_coupling_size_MHz": 4.05, "highest_NQR_line_MHz": 2.14}}}, "ground_state": {"method": "r²SCAN", "program": "dft", "energy_above_hull_meV_per_atom": 12, "magnetic_order": "none"}, "notes_on_the_results": {"notes": ["By Löwdin's projections, S1's p orbital along the axis of Vzz holds 1.58 electrons, and the two across it 1.59 each on average; S2's p orbital along the axis of Vzz holds 1.59 electrons, and the two across it 1.60 each on average; S4's p orbital along the axis of Vzz holds 1.55 electrons, and the two across it 1.59 each on average. These counts move charge from anions to cations, so they compare only between sites with like neighbours, and to about 0.03 electron. In our tests an imbalance of under 0.2 electron followed the gradient poorly.", "Where the asymmetry is near 1, Vzz's sign and axis say little."]}, "run_times": {"this_property": ["r²SCAN single point with electric field gradients (32 atoms, 72 k-points): 13 s on 16 vCPUs (AMD EPYC).", "r²SCAN single point (32 atoms, 72 k-points): 23 s on 16 vCPUs (AMD EPYC).", "Together these used 9.6 vCPU-minutes."]}}